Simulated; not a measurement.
{"material": "amorphous Ge₁₂Se₅₀Te₃₈", "nominal_atomic_percent": {"Ge": 12.0, "Se": 50.0, "Te": 38.0}, "how_its_cells_were_made": "A learned potential (a NEP) cooled 6 melts of about 100 atoms (starting temperature 1200 K) at 0.7 K/ps, under 0.3 GPa, and another, PET-MAD, annealed them. VASP, in r²SCAN+rVV10 without spin, then relaxed each glass's atoms and volume at 0 K. The melts were cooled under a load, which was chosen to bring six trial glasses near their measured densities. So fast a quench leaves more disorder than a real glass has, and the composition may really crystallise or unmix.", "cells": 6, "density": {"method": "The volume that VASP's r²SCAN+rVV10 gave after the learned potential's quench.", "known_error": "It was about 4% under the measured density in 32 chalcogenide glasses and films.", "g_per_cm3": 4.88}, "thermal_conductivity": {"method": "Calculated by the harmonic theory of Allen and Feldman, in r²SCAN+rVV10 without spin, by our plane-wave PAW DFT code. That relaxed each cell's atoms again at its volume, to 0.003 eV/Å, and found its force constants by perturbation theory, at 300 eV and Γ. They were interpolated to 4×4×4 wavevectors, with the long-ranged forces of the Born charges. Those forces are left out in cells 1, 3, 4 and 5, and the levels there are smeared by 0.05 eV. A mode's diffusivity sums its couplings to the others by the heat flux, and we gave that sum's delta function a Gaussian's standard deviation of 0.31 to 0.32 meV, which is four spacings of the lower half of the modes. The modes have Bose–Einstein statistics, and the structure is frozen at every temperature. Anharmonicity, the long free paths of sound waves, any electrons' heat and a film's interfaces are left out.", "known_error": "It usually reads low, and it failed its check on changes. For about 35 chalcogenide glasses and films at room temperature, it gave a median of about 0.75 of the measured value, and 0.6 to 1.15 for eight in ten. Most bulk selenides read about 0.7, as did Ge₂Sb₂Te₅, the best-measured film, while one laboratory's films and two Te-rich glasses mostly read high. It followed the changes among bulk Ge–Ga–Se glasses, but among like tellurides it did worse than assuming none. Other temperatures are unchecked, and many such glasses soften or crystallise below 600 K.", "numerical_tests": "In tests on about ten chalcogenide cells, another k-point moved the value at 300 K by up to 4%, and the recommended 500 eV by about 1% at most. Leaving out the Born charges' forces lowered it by 2 to 6%. VASP's force constants, with our own sum, gave 7% more in one cell. Twice the atoms moved GeSe₂'s by −1 ± 3%.", "cautions": ["Some of these results are doubtful; see the notes after them."], "at_300_k_w_per_m_k": 0.127, "its_standard_error_over_the_cells": 0.002, "by_cell_at_300_k_w_per_m_k": {"1": 0.132, "2": 0.124, "3": 0.135, "4": 0.125, "5": 0.125, "6": 0.119}, "thermal_diffusivity_at_300_k_mm2_per_s": 0.105, "by_temperature_w_per_m_k": {"100 K": 0.119, "150 K": 0.124, "200 K": 0.125, "250 K": 0.126, "300 K": 0.127, "400 K": 0.127, "500 K": 0.127, "600 K": 0.128}, "notes_on_the_results": {"cautions": ["In cells 2 and 6, some interpolated modes away from Γ are imaginary, and are left out.", "Cell 3: Its response to a field was very uneven, or off by over 10% by the program's estimate, so it was run again without the field."]}}, "minimum_thermal_conductivity": {"method": "Cahill and Pohl's formula, for comparison, with the speeds of sound from Voigt's averages of VASP's r²SCAN+rVV10 elastic constants. For those a learned potential proposed how the ions follow a strain.", "known_error": "It reads high. For about 35 chalcogenides, the value at 300 K was a median 1.3 times the measured one, and 1.1 to 2.1 for eight in ten. Such cells' Young's moduli average about 14% under the measured ones, so the speeds are probably a little low.", "longitudinal_and_transverse_speeds_km_per_s": [2.09, 1.13], "at_300_k_w_per_m_k": 0.23, "at_high_temperature_w_per_m_k": 0.24}, "thermodynamics": {"method": "Our harmonic sums over the same r²SCAN+rVV10 modes of our DFT code, at constant volume.", "known_error": "They weren't checked against measurements. They leave out anharmonicity, expansion, the glass transition and the configurational entropy.", "heat_capacity_j_per_g_k": {"100 K": 0.195, "150 K": 0.224, "200 K": 0.237, "250 K": 0.244, "300 K": 0.248, "400 K": 0.252, "500 K": 0.254, "600 K": 0.255}, "vibrational_entropy_at_300_k_j_per_k_and_mole_of_atoms": 45.7, "zero_point_energy_mev_per_atom": 22.5}, "vibrations": {"method": "Our sums over the same harmonic r²SCAN+rVV10 modes and Allen–Feldman diffusivities of our DFT code, with the cells pooled. A participation ratio is 1 where all atoms share a mode's energy equally.", "known_error": "They weren't checked against measurements. In four cells of various glasses, VASP's wavenumbers agreed within about 5 cm⁻¹ (root mean square). So small a cell describes the lowest band poorly, and overstates a localised mode's participation ratio.", "columns": ["per cent of the modes", "their mean diffusivity in mm²/s", "per cent of the conductivity at 300 K", "their mean participation ratio at Γ", "per cent of the infrared intensity at Γ, by the Born charges of cells 2 and 6"], "by_wavenumber_per_cm": {"0 to 20": [3.9, 0.411, 15.8, 0.39, 0.8], "20 to 40": [11.3, 0.245, 27.6, 0.46, 2.7], "40 to 60": [12.7, 0.174, 21.8, 0.45, 3.9], "60 to 80": [13.1, 0.127, 16.4, 0.43, 6.4], "80 to 100": [11.5, 0.089, 10.0, 0.37, 7.9], "100 to 120": [8.0, 0.053, 4.1, 0.27, 7.0], "120 to 140": [3.9, 0.028, 1.1, 0.13, 7.7], "140 to 160": [3.4, 0.013, 0.4, 0.08, 6.9], "160 to 180": [5.4, 0.017, 0.9, 0.09, 5.5], "180 to 200": [5.3, 0.011, 0.5, 0.07, 6.5], "200 to 220": [5.5, 0.009, 0.4, 0.07, 4.4], "220 to 240": [4.2, 0.005, 0.2, 0.05, 6.6], "240 to 260": [3.1, 0.007, 0.2, 0.06, 10.0], "260 to 280": [4.1, 0.009, 0.3, 0.07, 13.0], "280 to 300": [3.1, 0.007, 0.2, 0.06, 8.2], "300 to 320": [1.3, 0.003, 0.0, 0.05, 2.4]}}, "run_times": ["r²SCAN+rVV10 relaxation, perturbation theory and Allen–Feldman sums in our DFT code, 4 runs (100 atoms): 2,758 to 3,326 s each on 16 vCPUs (AMD EPYC).", "r²SCAN+rVV10 relaxation, perturbation theory with a field and Allen–Feldman sums in our DFT code, 3 runs (100 atoms): 2,840 to 3,109 s each on 16 vCPUs (AMD EPYC)."]}